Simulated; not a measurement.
{"material": "amorphous Hf₀.₆Dy₀.₄O₁.₈ on 4H-SiC", "family": "amorphous insulators on GaN and silicon carbide", "design": {"channel": "4H-SiC", "host": "Hf", "guest": "Dy", "share": 0.4, "nitrogen": 0}, "what": "one periodic stack of amorphous Hf₀.₆Dy₀.₄O₁.₈ and 4H-SiC(0001), with two interfaces", "formula": "Dy14Hf21C120H24O75Si120", "method": "Quenched from the melt with the learned potential PET-MAD, and partly relaxed in r²SCAN (our DFT code) with the channel's inner planes held. The barriers use this stack's line-up, HSE06 edges for the channel, and dielectric-dependent PBE0 edges for the vibrating glass. The channel is two mirrored halves, whose backs are capped with hydrogen and face each other across a gap.", "check_against_measurements": {"summary": "Barriers for holes were compared with 18 photoemission values from three groups, mostly of simple oxides on GaN. A change of insulator within one group's values was 0.63 eV off, against 1.03 eV for predicting no change, but among the metal oxides alone it was hardly better than predicting no change. Barriers for electrons failed the same check (1.6 eV off, no better than no change), and oxynitrides, the interface's own dipole and the other properties are unchecked.", "properties": {"barrier for holes": {"bar": "missed, with an error in a change of 0.63 eV, where 0.5 was allowed and predicting no change gives 1.03", "least_change_taken_as_resolved": "0.65 eV"}}, "failed": {"barrier for electrons": "an error in a change of 1.63 eV, against a bar of 0.50 and 1.60 for predicting no change"}}, "known_limit": "Against 12 measured cases on GaN and SiC, ten of this method's conduction edges were within about 0.8 eV, as often high as low. MgO's was about 3 eV too low, and that of an oxide of Al and Ti 1.5 eV too high. So a change in the barrier for electrons between insulators was no better than predicting none. Where our DFT code holds a lanthanide's 4f shell in the core, it uses pslibrary's PAW files with an added f projector. That projector was set by agreement with VASP, so a repeat in VASP isn't wholly independent.", "caveats": ["The learned potential treated Dy as Y. DFT has Dy with its 4f shell in the core, so the edges leave out any 4f levels.", "By our own rule, a cell is partly crystallised if its cations' strongest Bragg peak is over half a perfect crystal's. Glassy ones have 0.15 to 0.4 of it, and some lie between.", "The hybrid's gaps of these glasses can miss those of real films by about 2 eV either way. Silica's is 9.9 eV against a measured 8.9 (Afanas'ev and Stesmans, 2000), and MgO's barriers on GaN are 2.3 eV for holes and 0.1 for electrons, against a measured 1.2 and 2.8 (Supardan and colleagues, 2019)."], "against_photoemission": "This very pair wasn't compared. In the check's HfO₂ on 4H-SiC, the insulator's conduction edge over the channel's valence edge is 0.23 eV above one group's measured value, and the barrier for holes is 0.57 eV above one group's measured value. This design may miss by another amount.", "quench_ps": 13.8, "partly_crystallised": false, "strongest_bragg_peak_of_the_cations": 0.431, "barriers_ev": {"electrons": 0.481, "holes": 2.481}, "r2scan_gap_at_one_k_point_ev": 2.901, "largest_force_left_ev_angstrom": 0.124, "structure_from_learned_potential": {"lattice_angstrom": [[9.228, 5.328, 0.0], [-9.228, 5.328, 0.0], [0.0, 0.0, 44.511]], "sites_fractional": [["Si", 0.997, 0.4956, 0.6163], ["Si", 0.1641, 0.8295, 0.6163], ["Si", 0.0002, 0.9975, 0.6169], ["Si", 0.1608, 0.3287, 0.6148], ["Si", 0.3336, 0.6682, 0.617], ["Si", 0.3285, 0.1645, 0.6149], ["Si", 0.5016, 0.4982, 0.6162], ["Si", 0.6682, 0.829, 0.6182], ["Si", 0.5004, 0.0021, 0.6157], ["Si", 0.6688, 0.333, 0.6157], ["Si", 0.8327, 0.6641, 0.6159], ["Si", 0.829, 0.1615, 0.6162], ["C", 0.1659, 0.6639, 0.6025], ["C", 0.3301, 0.9968, 0.6019], ["C", 0.1632, 0.1644, 0.601], ["C", 0.333, 0.4996, 0.603], ["C", 0.5014, 0.833, 0.6032], ["C", 0.4989, 0.3314, 0.6019], ["C", 0.6665, 0.6638, 0.602], ["C", 0.8324, 0.9955, 0.6027], ["C", 0.6652, 0.1654, 0.6012], ["C", 0.8344, 0.4999, 0.6015], ["C", 0.9994, 0.8307, 0.6022], ["C", 0.9964, 0.3308, 0.6015], ["Si", 0.1665, 0.6661, 0.5595], ["Si", 0.3325, 0.9992, 0.5593], ["Si", 0.1656, 0.1661, 0.5589], ["Si", 0.3335, 0.5003, 0.5596], ["Si", 0.5006, 0.8333, 0.5599], ["Si", 0.4999, 0.3332, 0.5593], ["Si", 0.6667, 0.6663, 0.5594], ["Si", 0.833, 0.9988, 0.5599], ["Si", 0.6663, 0.1664, 0.5592], ["Si", 0.8336, 0.5001, 0.5592], ["Si", 0.9999, 0.8329, 0.5595], ["Si", 0.999, 0.3329, 0.5592], ["C", 0.1667, 0.5, 0.5451], ["C", 0.3333, 0.8333, 0.5451], ["C", 0.1667, 1.0, 0.5451], ["C", 0.3333, 0.3333, 0.5451], ["C", 0.5, 0.6667, 0.5451], ["C", 0.5, 0.1667, 0.5451], ["C", 0.6667, 0.5, 0.5451], ["C", 0.8333, 0.8333, 0.5451], ["C", 0.6667, 1.0, 0.5451], ["C", 0.8333, 0.3333, 0.5451], ["C", 0.0, 0.6667, 0.5451], ["C", 0.0, 0.1667, 0.5451], ["Si", 0.1667, 0.5, 0.5025], ["Si", 0.3333, 0.8333, 0.5025], ["Si", 0.1667, 1.0, 0.5025], ["Si", 0.3333, 0.3333, 0.5025], ["Si", 0.5, 0.6667, 0.5025], ["Si", 0.5, 0.1667, 0.5025], ["Si", 0.6667, 0.5, 0.5025], ["Si", 0.8333, 0.8333, 0.5025], ["Si", 0.6667, 1.0, 0.5025], ["Si", 0.8333, 0.3333, 0.5025], ["Si", 0.0, 0.6667, 0.5025], ["Si", 0.0, 0.1667, 0.5025], ["C", 0.1667, 0.6667, 0.4884], ["C", 0.3333, 0.0, 0.4884], ["C", 0.1667, 0.1667, 0.4884], ["C", 0.3333, 0.5, 0.4884], ["C", 0.5, 0.8333, 0.4884], ["C", 0.5, 0.3333, 0.4884], ["C", 0.6667, 0.6667, 0.4884], ["C", 0.8333, 0.0, 0.4884], ["C", 0.6667, 0.1667, 0.4884], ["C", 0.8333, 0.5, 0.4884], ["C", 0.0, 0.8333, 0.4884], ["C", 0.0, 0.3333, 0.4884], ["Si", 0.1667, 0.6667, 0.446], ["Si", 0.3333, 0.0, 0.446], ["Si", 0.1667, 0.1667, 0.446], ["Si", 0.3333, 0.5, 0.446], ["Si", 0.5, 0.8333, 0.446], ["Si", 0.5, 0.3333, 0.446], ["Si", 0.6667, 0.6667, 0.446], ["Si", 0.8333, 0.0, 0.446], ["Si", 0.6667, 0.1667, 0.446], ["Si", 0.8333, 0.5, 0.446], ["Si", 0.0, 0.8333, 0.446], ["Si", 0.0, 0.3333, 0.446], ["C", 1.0, 0.5, 0.432], ["C", 0.1667, 0.8333, 0.432], ["C", 0.0, 0.0, 0.432], ["C", 0.1667, 0.3333, 0.432], ["C", 0.3333, 0.6667, 0.432], ["C", 0.3333, 0.1667, 0.432], ["C", 0.5, 0.5, 0.432], ["C", 0.6667, 0.8333, 0.432], ["C", 0.5, 1.0, 0.432], ["C", 0.6667, 0.3333, 0.432], ["C", 0.8333, 0.6667, 0.432], ["C", 0.8333, 0.1667, 0.432], ["Si", 1.0, 0.5, 0.3894], ["Si", 0.1667, 0.8333, 0.3894], ["Si", 0.0, 0.0, 0.3894], ["Si", 0.1667, 0.3333, 0.3894], ["Si", 0.3333, 0.6667, 0.3894], ["Si", 0.3333, 0.1667, 0.3894], ["Si", 0.5, 0.5, 0.3894], ["Si", 0.6667, 0.8333, 0.3894], ["Si", 0.5, 1.0, 0.3894], ["Si", 0.6667, 0.3333, 0.3894], ["Si", 0.8333, 0.6667, 0.3894], ["Si", 0.8333, 0.1667, 0.3894], ["C", 0.1667, 0.6667, 0.3752], ["C", 0.3333, 0.0, 0.3752], ["C", 0.1667, 0.1667, 0.3752], ["C", 0.3333, 0.5, 0.3752], ["C", 0.5, 0.8333, 0.3752], ["C", 0.5, 0.3333, 0.3752], ["C", 0.6667, 0.6667, 0.3752], ["C", 0.8333, 0.0, 0.3752], ["C", 0.6667, 0.1667, 0.3752], ["C", 0.8333, 0.5, 0.3752], ["C", 0.0, 0.8333, 0.3752], ["C", 0.0, 0.3333, 0.3752], ["H", 0.1667, 0.6667, 0.3512], ["H", 0.3333, 0.0, 0.3512], ["H", 0.1667, 0.1667, 0.3512], ["H", 0.3333, 0.5, 0.3512], ["H", 0.5, 0.8333, 0.3512], ["H", 0.5, 0.3333, 0.3512], ["H", 0.6667, 0.6667, 0.3512], ["H", 0.8333, 0.0, 0.3512], ["H", 0.6667, 0.1667, 0.3512], ["H", 0.8333, 0.5, 0.3512], ["H", 0.0, 0.8333, 0.3512], ["H", 0.0, 0.3333, 0.3512], ["Si", 0.0003, 0.5016, 0.9994], ["Si", 0.1623, 0.8353, 0.0001], ["Si", 0.0017, 0.0071, 0.0019], ["Si", 0.1677, 0.3403, 0.0009], ["Si", 0.3322, 0.6692, 0.9993], ["Si", 0.3344, 0.1702, 0.9987], ["Si", 0.5025, 0.5034, 0.9988], ["Si", 0.6665, 0.8348, 0.0002], ["Si", 0.5026, 0.0038, 0.9987], ["Si", 0.6685, 0.3369, 0.9984], ["Si", 0.8316, 0.6663, 0.0006], ["Si", 0.8362, 0.1722, 0.0001], ["C", 0.1667, 0.6696, 0.0134], ["C", 0.3332, 0.0017, 0.0129], ["C", 0.1692, 0.1726, 0.0143], ["C", 0.3365, 0.5052, 0.0137], ["C", 0.4993, 0.8351, 0.0134], ["C", 0.5016, 0.3365, 0.0129], ["C", 0.667, 0.6686, 0.0141], ["C", 0.8322, 0.0021, 0.0143], ["C", 0.667, 0.1702, 0.0134], ["C", 0.8344, 0.5018, 0.0137], ["C", 0.9974, 0.8357, 0.0143], ["C", 0.0013, 0.3376, 0.0148], ["Si", 0.1669, 0.6671, 0.0563], ["Si", 0.3336, 0.0004, 0.0559], ["Si", 0.1674, 0.168, 0.0566], ["Si", 0.3342, 0.5011, 0.0564], ["Si", 0.4996, 0.8335, 0.0562], ["Si", 0.5003, 0.3338, 0.0559], ["Si", 0.6665, 0.6668, 0.0566], ["Si", 0.8328, 0.0002, 0.0567], ["Si", 0.6664, 0.1674, 0.0561], ["Si", 0.8334, 0.4999, 0.0563], ["Si", 0.9994, 0.8335, 0.0568], ["Si", 0.0001, 0.3341, 0.0567], ["C", 0.1667, 0.5, 0.0706], ["C", 0.3333, 0.8333, 0.0706], ["C", 0.1667, 1.0, 0.0706], ["C", 0.3333, 0.3333, 0.0706], ["C", 0.5, 0.6667, 0.0706], ["C", 0.5, 0.1667, 0.0706], ["C", 0.6667, 0.5, 0.0706], ["C", 0.8333, 0.8333, 0.0706], ["C", 0.6667, 1.0, 0.0706], ["C", 0.8333, 0.3333, 0.0706], ["C", 0.0, 0.6667, 0.0706], ["C", 0.0, 0.1667, 0.0706], ["Si", 0.1667, 0.5, 0.1131], ["Si", 0.3333, 0.8333, 0.1131], ["Si", 0.1667, 1.0, 0.1131], ["Si", 0.3333, 0.3333, 0.1131], ["Si", 0.5, 0.6667, 0.1131], ["Si", 0.5, 0.1667, 0.1131], ["Si", 0.6667, 0.5, 0.1131], ["Si", 0.8333, 0.8333, 0.1131], ["Si", 0.6667, 1.0, 0.1131], ["Si", 0.8333, 0.3333, 0.1131], ["Si", 0.0, 0.6667, 0.1131], ["Si", 0.0, 0.1667, 0.1131], ["C", 0.1667, 0.6667, 0.1273], ["C", 0.3333, 0.0, 0.1273], ["C", 0.1667, 0.1667, 0.1273], ["C", 0.3333, 0.5, 0.1273], ["C", 0.5, 0.8333, 0.1273], ["C", 0.5, 0.3333, 0.1273], ["C", 0.6667, 0.6667, 0.1273], ["C", 0.8333, 0.0, 0.1273], ["C", 0.6667, 0.1667, 0.1273], ["C", 0.8333, 0.5, 0.1273], ["C", 0.0, 0.8333, 0.1273], ["C", 0.0, 0.3333, 0.1273], ["Si", 0.1667, 0.6667, 0.1697], ["Si", 0.3333, 0.0, 0.1697], ["Si", 0.1667, 0.1667, 0.1697], ["Si", 0.3333, 0.5, 0.1697], ["Si", 0.5, 0.8333, 0.1697], ["Si", 0.5, 0.3333, 0.1697], ["Si", 0.6667, 0.6667, 0.1697], ["Si", 0.8333, 0.0, 0.1697], ["Si", 0.6667, 0.1667, 0.1697], ["Si", 0.8333, 0.5, 0.1697], ["Si", 0.0, 0.8333, 0.1697], ["Si", 0.0, 0.3333, 0.1697], ["C", 1.0, 0.5, 0.1837], ["C", 0.1667, 0.8333, 0.1837], ["C", 0.0, 0.0, 0.1837], ["C", 0.1667, 0.3333, 0.1837], ["C", 0.3333, 0.6667, 0.1837], ["C", 0.3333, 0.1667, 0.1837], ["C", 0.5, 0.5, 0.1837], ["C", 0.6667, 0.8333, 0.1837], ["C", 0.5, 1.0, 0.1837], ["C", 0.6667, 0.3333, 0.1837], ["C", 0.8333, 0.6667, 0.1837], ["C", 0.8333, 0.1667, 0.1837], ["Si", 1.0, 0.5, 0.2263], ["Si", 0.1667, 0.8333, 0.2263], ["Si", 0.0, 0.0, 0.2263], ["Si", 0.1667, 0.3333, 0.2263], ["Si", 0.3333, 0.6667, 0.2263], ["Si", 0.3333, 0.1667, 0.2263], ["Si", 0.5, 0.5, 0.2263], ["Si", 0.6667, 0.8333, 0.2263], ["Si", 0.5, 1.0, 0.2263], ["Si", 0.6667, 0.3333, 0.2263], ["Si", 0.8333, 0.6667, 0.2263], ["Si", 0.8333, 0.1667, 0.2263], ["C", 0.1667, 0.6667, 0.2404], ["C", 0.3333, 0.0, 0.2404], ["C", 0.1667, 0.1667, 0.2404], ["C", 0.3333, 0.5, 0.2404], ["C", 0.5, 0.8333, 0.2404], ["C", 0.5, 0.3333, 0.2404], ["C", 0.6667, 0.6667, 0.2404], ["C", 0.8333, 0.0, 0.2404], ["C", 0.6667, 0.1667, 0.2404], ["C", 0.8333, 0.5, 0.2404], ["C", 0.0, 0.8333, 0.2404], ["C", 0.0, 0.3333, 0.2404], ["H", 0.1667, 0.6667, 0.2645], ["H", 0.3333, 0.0, 0.2645], ["H", 0.1667, 0.1667, 0.2645], ["H", 0.3333, 0.5, 0.2645], ["H", 0.5, 0.8333, 0.2645], ["H", 0.5, 0.3333, 0.2645], ["H", 0.6667, 0.6667, 0.2645], ["H", 0.8333, 0.0, 0.2645], ["H", 0.6667, 0.1667, 0.2645], ["H", 0.8333, 0.5, 0.2645], ["H", 0.0, 0.8333, 0.2645], ["H", 0.0, 0.3333, 0.2645], ["O", 0.9915, 0.4964, 0.6539], ["Dy", 0.9917, 0.6365, 0.875], ["O", 0.8294, 0.7002, 0.8458], ["O", 0.678, 0.3531, 0.9617], ["O", 0.0325, 0.1615, 0.7044], ["O", 0.6701, 0.8069, 0.6545], ["Hf", 0.1296, 0.5591, 0.7423], ["O", 0.5963, 0.477, 0.7108], ["O", 0.86, 0.9293, 0.9134], ["O", 0.7649, 0.1155, 0.886], ["Dy", 0.2784, 0.4959, 0.8073], ["O", 0.16, 0.813, 0.6544], ["O", 0.5027, 0.501, 0.654], ["Hf", 0.7469, 0.4697, 0.7367], ["O", 0.3121, 0.1507, 0.8333], ["O", 0.8711, 0.6896, 0.9062], ["O", 0.2599, 0.2893, 0.7826], ["O", 0.4744, 0.8911, 0.7193], ["O", 0.5695, 0.6334, 0.7744], ["Hf", 0.2223, 0.9245, 0.7446], ["Hf", 0.6825, 0.6775, 0.6868], ["O", 0.8028, 0.1404, 0.7254], ["Hf", 0.731, 0.4854, 0.9269], ["Hf", 0.1565, 0.096, 0.6868], ["Dy", 0.6673, 0.2439, 0.8697], ["O", 0.8421, 0.4278, 0.8999], ["O", 0.6546, 0.8564, 0.8462], ["Dy", 0.493, 0.1957, 0.8012], ["O", 0.0088, 0.5018, 0.9627], ["O", 0.1419, 0.8314, 0.9632], ["O", 0.4721, 0.6199, 0.7065], ["O", 0.6828, 0.3763, 0.8284], ["O", 0.5676, 0.3828, 0.7697], ["Hf", 0.7893, 0.8228, 0.8719], ["O", 0.3146, 0.7206, 0.8237], ["O", 0.9375, 0.0626, 0.7891], ["O", 0.9321, 0.4775, 0.7171], ["O", 0.6571, 0.8283, 0.9629], ["Dy", 0.3236, 0.8837, 0.9311], ["O", 0.176, 0.8515, 0.8541], ["O", 0.6424, 0.2648, 0.7194], ["O", 0.1678, 0.4673, 0.7065], ["O", 0.3287, 0.1725, 0.9624], ["O", 0.4173, 0.0587, 0.7615], ["Dy", 0.9019, 0.0164, 0.7396], ["Dy", 0.7345, 0.0363, 0.8111], ["O", 0.1552, 0.3287, 0.6518], ["Hf", 0.5031, 0.6701, 0.9339], ["O", 0.6323, 0.9354, 0.7692], ["Dy", 0.4095, 0.4174, 0.7451], ["Hf", 0.9878, 0.6451, 0.682], ["O", 0.4322, 0.0416, 0.8891], ["O", 0.1838, 0.742, 0.7674], ["O", 0.0089, 0.0154, 0.9648], ["O", 0.676, 0.3411, 0.6517], ["Hf", 0.8702, 0.4008, 0.8027], ["O", 0.8298, 0.6639, 0.9629], ["Hf", 0.1373, 0.4896, 0.9317], ["Dy", 0.4595, 0.8633, 0.8607], ["O", 0.1711, 0.3554, 0.964], ["Hf", 0.3519, 0.8674, 0.6822], ["O", 0.0502, 0.4365, 0.7798], ["Dy", 0.9367, 0.287, 0.6884], ["Dy", 0.7185, 0.0254, 0.9315], ["O", 0.7219, 0.8167, 0.7215], ["Hf", 0.1284, 0.1276, 0.8091], ["Hf", 0.2653, 0.0527, 0.8732], ["O", 0.8231, 0.159, 0.6519], ["O", 0.0805, 0.9699, 0.7263], ["O", 0.0534, 0.304, 0.9072], ["O", 0.2782, 0.2393, 0.8891], ["O", 0.332, 0.6721, 0.6553], ["O", 0.8523, 0.6642, 0.7103], ["O", 0.4612, 0.5036, 0.8375], ["O", 0.4984, 0.8368, 0.9111], ["O", 0.8629, 0.2616, 0.8371], ["Hf", 0.6146, 0.0906, 0.742], ["O", 0.4884, 0.0028, 0.6526], ["O", 0.846, 0.5497, 0.7776], ["Hf", 0.161, 0.7691, 0.8117], ["O", 0.6064, 0.6482, 0.8972], ["O", 0.0098, 0.5811, 0.8285], ["O", 0.3182, 0.1626, 0.6513], ["O", 0.9707, 0.0251, 0.8546], ["Hf", 0.9693, 0.8462, 0.9375], ["Hf", 0.9745, 0.2094, 0.8675], ["O", 0.3323, 0.5034, 0.9114], ["O", 0.3218, 0.582, 0.7579], ["O", 0.8366, 0.6645, 0.6536], ["O", 0.3196, 0.3061, 0.7006], ["O", 0.1675, 0.6616, 0.9067], ["O", 0.7134, 0.2153, 0.7814], ["O", 0.1374, 0.3021, 0.8358], ["O", 0.3238, 0.0286, 0.7016], ["O", 0.5077, 0.9997, 0.9619], ["O", 0.1509, 0.9622, 0.9124], ["Dy", 0.6741, 0.5689, 0.8085], ["O", 0.514, 0.5215, 0.9618], ["Hf", 0.4403, 0.4459, 0.88], ["Hf", 0.5327, 0.7523, 0.7445], ["Hf", 0.3153, 0.4819, 0.6776], ["O", 0.5739, 0.3775, 0.8959], ["O", 0.3267, 0.6648, 0.9608], ["O", 0.8434, 0.1755, 0.9641], ["O", 0.1505, 0.9477, 0.7908], ["Dy", 0.5063, 0.2705, 0.6826], ["Dy", 0.1823, 0.1987, 0.9341], ["O", 0.1674, 0.7424, 0.711], ["O", 0.5502, 0.0582, 0.8333], ["O", 0.0176, 0.9953, 0.6532]]}, "structure_after_r2scan": {"lattice_angstrom": [[9.228, 5.328, 0.0], [-9.228, 5.328, 0.0], [0.0, 0.0, 44.511]], "sites_fractional": [["Si", 0.9972, 0.4953, 0.6159], ["Si", 0.1647, 0.8291, 0.6161], ["Si", 0.0008, 0.9972, 0.6167], ["Si", 0.1611, 0.3282, 0.6147], ["Si", 0.3338, 0.6674, 0.6168], ["Si", 0.3291, 0.1641, 0.6148], ["Si", 0.502, 0.4975, 0.6159], ["Si", 0.6687, 0.8286, 0.6179], ["Si", 0.5007, 0.0014, 0.6155], ["Si", 0.6686, 0.3321, 0.6156], ["Si", 0.8333, 0.6636, 0.6156], ["Si", 0.8294, 0.1611, 0.6161], ["C", 0.1662, 0.6636, 0.6024], ["C", 0.3306, 0.9966, 0.6019], ["C", 0.1639, 0.1643, 0.601], ["C", 0.3331, 0.499, 0.603], ["C", 0.5017, 0.8325, 0.6032], ["C", 0.499, 0.3307, 0.6018], ["C", 0.6669, 0.6634, 0.6019], ["C", 0.8329, 0.9953, 0.6026], ["C", 0.6655, 0.1648, 0.6012], ["C", 0.8343, 0.4991, 0.6014], ["C", 0.9999, 0.8305, 0.6022], ["C", 0.9969, 0.3305, 0.6015], ["Si", 0.1665, 0.6661, 0.5595], ["Si", 0.3325, 0.9991, 0.5593], ["Si", 0.1656, 0.166, 0.559], ["Si", 0.3335, 0.5001, 0.5596], ["Si", 0.5007, 0.8332, 0.5599], ["Si", 0.4999, 0.333, 0.5593], ["Si", 0.6669, 0.6661, 0.5594], ["Si", 0.8331, 0.9988, 0.5599], ["Si", 0.6663, 0.1662, 0.5592], ["Si", 0.8336, 0.4999, 0.5592], ["Si", 1.0, 0.8328, 0.5594], ["Si", 0.9991, 0.3328, 0.5592], ["C", 0.1667, 0.5, 0.5451], ["C", 0.3333, 0.8333, 0.5451], ["C", 0.1667, 1.0, 0.5451], ["C", 0.3333, 0.3333, 0.5451], ["C", 0.5, 0.6667, 0.5451], ["C", 0.5, 0.1667, 0.5451], ["C", 0.6667, 0.5, 0.5451], ["C", 0.8333, 0.8333, 0.5451], ["C", 0.6667, 1.0, 0.5451], ["C", 0.8333, 0.3333, 0.5451], ["C", 0.0, 0.6667, 0.5451], ["C", 0.0, 0.1667, 0.5451], ["Si", 0.1667, 0.5, 0.5025], ["Si", 0.3333, 0.8333, 0.5025], ["Si", 0.1667, 1.0, 0.5025], ["Si", 0.3333, 0.3333, 0.5025], ["Si", 0.5, 0.6667, 0.5025], ["Si", 0.5, 0.1667, 0.5025], ["Si", 0.6667, 0.5, 0.5025], ["Si", 0.8333, 0.8333, 0.5025], ["Si", 0.6667, 1.0, 0.5025], ["Si", 0.8333, 0.3333, 0.5025], ["Si", 0.0, 0.6667, 0.5025], ["Si", 0.0, 0.1667, 0.5025], ["C", 0.1667, 0.6667, 0.4884], ["C", 0.3333, 0.0, 0.4884], ["C", 0.1667, 0.1667, 0.4884], ["C", 0.3333, 0.5, 0.4884], ["C", 0.5, 0.8333, 0.4884], ["C", 0.5, 0.3333, 0.4884], ["C", 0.6667, 0.6667, 0.4884], ["C", 0.8333, 0.0, 0.4884], ["C", 0.6667, 0.1667, 0.4884], ["C", 0.8333, 0.5, 0.4884], ["C", 0.0, 0.8333, 0.4884], ["C", 0.0, 0.3333, 0.4884], ["Si", 0.1667, 0.6667, 0.446], ["Si", 0.3333, 0.0, 0.446], ["Si", 0.1667, 0.1667, 0.446], ["Si", 0.3333, 0.5, 0.446], ["Si", 0.5, 0.8333, 0.446], ["Si", 0.5, 0.3333, 0.446], ["Si", 0.6667, 0.6667, 0.446], ["Si", 0.8333, 0.0, 0.446], ["Si", 0.6667, 0.1667, 0.446], ["Si", 0.8333, 0.5, 0.446], ["Si", 0.0, 0.8333, 0.446], ["Si", 0.0, 0.3333, 0.446], ["C", 1.0, 0.5, 0.432], ["C", 0.1667, 0.8333, 0.432], ["C", 0.0, 0.0, 0.432], ["C", 0.1667, 0.3333, 0.432], ["C", 0.3333, 0.6667, 0.432], ["C", 0.3333, 0.1667, 0.432], ["C", 0.5, 0.5, 0.432], ["C", 0.6667, 0.8333, 0.432], ["C", 0.5, 1.0, 0.432], ["C", 0.6667, 0.3333, 0.432], ["C", 0.8333, 0.6667, 0.432], ["C", 0.8333, 0.1667, 0.432], ["Si", 1.0, 0.5, 0.3894], ["Si", 0.1667, 0.8333, 0.3894], ["Si", 0.0, 0.0, 0.3894], ["Si", 0.1667, 0.3333, 0.3894], ["Si", 0.3333, 0.6667, 0.3894], ["Si", 0.3333, 0.1667, 0.3894], ["Si", 0.5, 0.5, 0.3894], ["Si", 0.6667, 0.8333, 0.3894], ["Si", 0.5, 1.0, 0.3894], ["Si", 0.6667, 0.3333, 0.3894], ["Si", 0.8333, 0.6667, 0.3894], ["Si", 0.8333, 0.1667, 0.3894], ["C", 0.1667, 0.6667, 0.3752], ["C", 0.3333, 0.0, 0.3752], ["C", 0.1667, 0.1667, 0.3752], ["C", 0.3333, 0.5, 0.3752], ["C", 0.5, 0.8333, 0.3752], ["C", 0.5, 0.3333, 0.3752], ["C", 0.6667, 0.6667, 0.3752], ["C", 0.8333, 0.0, 0.3752], ["C", 0.6667, 0.1667, 0.3752], ["C", 0.8333, 0.5, 0.3752], ["C", 0.0, 0.8333, 0.3752], ["C", 0.0, 0.3333, 0.3752], ["H", 0.1667, 0.6667, 0.3512], ["H", 0.3333, 0.0, 0.3512], ["H", 0.1667, 0.1667, 0.3512], ["H", 0.3333, 0.5, 0.3512], ["H", 0.5, 0.8333, 0.3512], ["H", 0.5, 0.3333, 0.3512], ["H", 0.6667, 0.6667, 0.3512], ["H", 0.8333, 0.0, 0.3512], ["H", 0.6667, 0.1667, 0.3512], ["H", 0.8333, 0.5, 0.3512], ["H", 0.0, 0.8333, 0.3512], ["H", 0.0, 0.3333, 0.3512], ["Si", 0.9997, 0.5003, 0.9992], ["Si", 0.1628, 0.8341, 1.0], ["Si", 0.0012, 0.0055, 0.0016], ["Si", 0.1671, 0.3391, 0.0008], ["Si", 0.3319, 0.668, 0.9993], ["Si", 0.3345, 0.1691, 0.9986], ["Si", 0.5018, 0.5024, 0.999], ["Si", 0.6667, 0.8337, 0.0002], ["Si", 0.5031, 0.0028, 0.9987], ["Si", 0.6679, 0.3355, 0.9987], ["Si", 0.8317, 0.6651, 0.0005], ["Si", 0.8358, 0.1709, 0.9999], ["C", 0.1663, 0.6683, 0.0132], ["C", 0.3336, 0.0008, 0.0128], ["C", 0.1686, 0.1714, 0.014], ["C", 0.3357, 0.5039, 0.0136], ["C", 0.4994, 0.834, 0.0133], ["C", 0.501, 0.3354, 0.013], ["C", 0.6672, 0.6677, 0.014], ["C", 0.8324, 0.0013, 0.0141], ["C", 0.6672, 0.1692, 0.0134], ["C", 0.8343, 0.5008, 0.0137], ["C", 0.9978, 0.8348, 0.0141], ["C", 0.0007, 0.3364, 0.0145], ["Si", 0.1668, 0.6668, 0.0562], ["Si", 0.3336, 0.0001, 0.0559], ["Si", 0.1672, 0.1678, 0.0565], ["Si", 0.334, 0.5009, 0.0563], ["Si", 0.4995, 0.8332, 0.0562], ["Si", 0.5001, 0.3336, 0.0559], ["Si", 0.6666, 0.6666, 0.0565], ["Si", 0.8328, 0.9999, 0.0566], ["Si", 0.6665, 0.1672, 0.056], ["Si", 0.8335, 0.4997, 0.0563], ["Si", 0.9993, 0.8333, 0.0567], ["Si", 0.9999, 0.3338, 0.0566], ["C", 0.1667, 0.5, 0.0706], ["C", 0.3333, 0.8333, 0.0706], ["C", 0.1667, 1.0, 0.0706], ["C", 0.3333, 0.3333, 0.0706], ["C", 0.5, 0.6667, 0.0706], ["C", 0.5, 0.1667, 0.0706], ["C", 0.6667, 0.5, 0.0706], ["C", 0.8333, 0.8333, 0.0706], ["C", 0.6667, 1.0, 0.0706], ["C", 0.8333, 0.3333, 0.0706], ["C", 0.0, 0.6667, 0.0706], ["C", 0.0, 0.1667, 0.0706], ["Si", 0.1667, 0.5, 0.1131], ["Si", 0.3333, 0.8333, 0.1131], ["Si", 0.1667, 1.0, 0.1131], ["Si", 0.3333, 0.3333, 0.1131], ["Si", 0.5, 0.6667, 0.1131], ["Si", 0.5, 0.1667, 0.1131], ["Si", 0.6667, 0.5, 0.1131], ["Si", 0.8333, 0.8333, 0.1131], ["Si", 0.6667, 1.0, 0.1131], ["Si", 0.8333, 0.3333, 0.1131], ["Si", 0.0, 0.6667, 0.1131], ["Si", 0.0, 0.1667, 0.1131], ["C", 0.1667, 0.6667, 0.1273], ["C", 0.3333, 0.0, 0.1273], ["C", 0.1667, 0.1667, 0.1273], ["C", 0.3333, 0.5, 0.1273], ["C", 0.5, 0.8333, 0.1273], ["C", 0.5, 0.3333, 0.1273], ["C", 0.6667, 0.6667, 0.1273], ["C", 0.8333, 0.0, 0.1273], ["C", 0.6667, 0.1667, 0.1273], ["C", 0.8333, 0.5, 0.1273], ["C", 0.0, 0.8333, 0.1273], ["C", 0.0, 0.3333, 0.1273], ["Si", 0.1667, 0.6667, 0.1697], ["Si", 0.3333, 0.0, 0.1697], ["Si", 0.1667, 0.1667, 0.1697], ["Si", 0.3333, 0.5, 0.1697], ["Si", 0.5, 0.8333, 0.1697], ["Si", 0.5, 0.3333, 0.1697], ["Si", 0.6667, 0.6667, 0.1697], ["Si", 0.8333, 0.0, 0.1697], ["Si", 0.6667, 0.1667, 0.1697], ["Si", 0.8333, 0.5, 0.1697], ["Si", 0.0, 0.8333, 0.1697], ["Si", 0.0, 0.3333, 0.1697], ["C", 1.0, 0.5, 0.1837], ["C", 0.1667, 0.8333, 0.1837], ["C", 0.0, 0.0, 0.1837], ["C", 0.1667, 0.3333, 0.1837], ["C", 0.3333, 0.6667, 0.1837], ["C", 0.3333, 0.1667, 0.1837], ["C", 0.5, 0.5, 0.1837], ["C", 0.6667, 0.8333, 0.1837], ["C", 0.5, 1.0, 0.1837], ["C", 0.6667, 0.3333, 0.1837], ["C", 0.8333, 0.6667, 0.1837], ["C", 0.8333, 0.1667, 0.1837], ["Si", 1.0, 0.5, 0.2263], ["Si", 0.1667, 0.8333, 0.2263], ["Si", 0.0, 0.0, 0.2263], ["Si", 0.1667, 0.3333, 0.2263], ["Si", 0.3333, 0.6667, 0.2263], ["Si", 0.3333, 0.1667, 0.2263], ["Si", 0.5, 0.5, 0.2263], ["Si", 0.6667, 0.8333, 0.2263], ["Si", 0.5, 1.0, 0.2263], ["Si", 0.6667, 0.3333, 0.2263], ["Si", 0.8333, 0.6667, 0.2263], ["Si", 0.8333, 0.1667, 0.2263], ["C", 0.1667, 0.6667, 0.2404], ["C", 0.3333, 0.0, 0.2404], ["C", 0.1667, 0.1667, 0.2404], ["C", 0.3333, 0.5, 0.2404], ["C", 0.5, 0.8333, 0.2404], ["C", 0.5, 0.3333, 0.2404], ["C", 0.6667, 0.6667, 0.2404], ["C", 0.8333, 0.0, 0.2404], ["C", 0.6667, 0.1667, 0.2404], ["C", 0.8333, 0.5, 0.2404], ["C", 0.0, 0.8333, 0.2404], ["C", 0.0, 0.3333, 0.2404], ["H", 0.1667, 0.6667, 0.2645], ["H", 0.3333, 0.0, 0.2645], ["H", 0.1667, 0.1667, 0.2645], ["H", 0.3333, 0.5, 0.2645], ["H", 0.5, 0.8333, 0.2645], ["H", 0.5, 0.3333, 0.2645], ["H", 0.6667, 0.6667, 0.2645], ["H", 0.8333, 0.0, 0.2645], ["H", 0.6667, 0.1667, 0.2645], ["H", 0.8333, 0.5, 0.2645], ["H", 0.0, 0.8333, 0.2645], ["H", 0.0, 0.3333, 0.2645], ["O", 0.9932, 0.4961, 0.6536], ["Dy", 0.9977, 0.6375, 0.8748], ["O", 0.8337, 0.7, 0.8456], ["O", 0.6768, 0.3491, 0.9619], ["O", 0.0344, 0.1589, 0.704], ["O", 0.6706, 0.805, 0.6542], ["Hf", 0.1318, 0.5561, 0.7423], ["O", 0.598, 0.4745, 0.7103], ["O", 0.8653, 0.9302, 0.9129], ["O", 0.7652, 0.111, 0.8853], ["Dy", 0.2827, 0.4955, 0.8073], ["O", 0.1615, 0.8128, 0.6544], ["O", 0.5035, 0.4994, 0.6538], ["Hf", 0.7485, 0.4683, 0.7364], ["O", 0.3164, 0.1494, 0.8337], ["O", 0.8735, 0.6872, 0.9059], ["O", 0.2641, 0.2907, 0.7828], ["O", 0.4781, 0.8899, 0.7192], ["O", 0.5747, 0.6304, 0.7732], ["Hf", 0.226, 0.9224, 0.7445], ["Hf", 0.6843, 0.6754, 0.6859], ["O", 0.8076, 0.1411, 0.7249], ["Hf", 0.7432, 0.4825, 0.9275], ["Hf", 0.1585, 0.0935, 0.6866], ["Dy", 0.6712, 0.2429, 0.8691], ["O", 0.8527, 0.426, 0.8996], ["O", 0.6593, 0.8559, 0.8456], ["Dy", 0.495, 0.1935, 0.8009], ["O", 0.0054, 0.4994, 0.9622], ["O", 0.1438, 0.8301, 0.963], ["O", 0.474, 0.6172, 0.7065], ["O", 0.6848, 0.374, 0.8279], ["O", 0.5687, 0.3805, 0.7695], ["Hf", 0.792, 0.8215, 0.8718], ["O", 0.3222, 0.7222, 0.8233], ["O", 0.9431, 0.061, 0.7893], ["O", 0.9348, 0.4763, 0.7169], ["O", 0.6593, 0.8269, 0.9627], ["Dy", 0.3267, 0.884, 0.9312], ["O", 0.1826, 0.8518, 0.8543], ["O", 0.6449, 0.2632, 0.7196], ["O", 0.1714, 0.4648, 0.7068], ["O", 0.3281, 0.1697, 0.9622], ["O", 0.4223, 0.0547, 0.7614], ["Dy", 0.9042, 0.015, 0.7398], ["Dy", 0.7407, 0.0371, 0.811], ["O", 0.1551, 0.3282, 0.6518], ["Hf", 0.5026, 0.6683, 0.9342], ["O", 0.6456, 0.9362, 0.7685], ["Dy", 0.4115, 0.4178, 0.7448], ["Hf", 0.9904, 0.6444, 0.6816], ["O", 0.4391, 0.0449, 0.8889], ["O", 0.1824, 0.7382, 0.7674], ["O", 0.0078, 0.012, 0.9643], ["O", 0.6744, 0.3396, 0.6516], ["Hf", 0.8741, 0.4009, 0.8027], ["O", 0.8319, 0.6618, 0.9628], ["Hf", 0.1369, 0.4877, 0.9318], ["Dy", 0.4659, 0.8646, 0.8607], ["O", 0.1706, 0.3542, 0.9637], ["Hf", 0.3551, 0.8645, 0.6818], ["O", 0.0522, 0.4323, 0.7795], ["Dy", 0.9408, 0.2858, 0.6879], ["Dy", 0.7208, 0.0221, 0.9315], ["O", 0.7256, 0.8165, 0.7205], ["Hf", 0.1337, 0.1297, 0.8095], ["Hf", 0.27, 0.0526, 0.8737], ["O", 0.8237, 0.1579, 0.6517], ["O", 0.0844, 0.9689, 0.7266], ["O", 0.0558, 0.3028, 0.9068], ["O", 0.2862, 0.2398, 0.8899], ["O", 0.3331, 0.6706, 0.6551], ["O", 0.8545, 0.6625, 0.71], ["O", 0.4639, 0.5011, 0.8378], ["O", 0.4994, 0.8358, 0.9111], ["O", 0.8666, 0.2623, 0.8371], ["Hf", 0.6206, 0.0897, 0.742], ["O", 0.4888, 0.0015, 0.6525], ["O", 0.8463, 0.5467, 0.7776], ["Hf", 0.1693, 0.7715, 0.8118], ["O", 0.6077, 0.6528, 0.8969], ["O", 0.016, 0.5829, 0.8279], ["O", 0.3195, 0.1632, 0.6513], ["O", 0.9745, 0.0244, 0.8544], ["Hf", 0.9719, 0.8434, 0.9375], ["Hf", 0.9764, 0.2071, 0.8676], ["O", 0.3334, 0.5023, 0.9112], ["O", 0.326, 0.5826, 0.7579], ["O", 0.8383, 0.663, 0.6533], ["O", 0.3207, 0.3043, 0.7004], ["O", 0.1711, 0.6624, 0.9069], ["O", 0.7176, 0.2135, 0.7814], ["O", 0.1392, 0.3016, 0.8356], ["O", 0.3269, 0.0262, 0.7014], ["O", 0.5098, 0.9982, 0.9618], ["O", 0.1534, 0.9599, 0.9121], ["Dy", 0.6757, 0.5663, 0.8085], ["O", 0.5105, 0.5195, 0.9621], ["Hf", 0.4463, 0.4472, 0.8808], ["Hf", 0.5386, 0.7523, 0.744], ["Hf", 0.3173, 0.4798, 0.6773], ["O", 0.5861, 0.3849, 0.8961], ["O", 0.3262, 0.6639, 0.9606], ["O", 0.8433, 0.1734, 0.9639], ["O", 0.1604, 0.9509, 0.7908], ["Dy", 0.5071, 0.2673, 0.6828], ["Dy", 0.1817, 0.1961, 0.9345], ["O", 0.1712, 0.739, 0.7107], ["O", 0.5544, 0.0578, 0.8328], ["O", 0.019, 0.9949, 0.6531]]}, "definitions": "The barrier for holes is the channel's valence edge less the insulator's, and that for electrons is the insulator's conduction edge less the channel's. By our own rule, the glass's valence edge passes over one filled level for every 20 anions, which in oxides usually puts it 0.2 to 0.7 eV under the highest, and with nitrogen can put it further. Its conduction edge passes over up to as many empty levels that are spread over fewer than ten atoms.", "run_times": ["r²SCAN and HSE06 on the channel's crystal in our DFT code (8 atoms): 8 s on 16 vCPUs (Intel Xeon).", "melt, quench and vibrations of the glass with PET-MAD, 6 runs (98 atoms): 1,122 to 1,716 s each on 4 vCPUs (AMD EPYC, Intel Xeon).", "r²SCAN relaxation of the glass in our DFT code, 6 runs (98 atoms): 154 to 980 s each on 16 vCPUs (Intel Xeon).", "levels of the glass in our DFT code, once with HSE06 and twice with dielectric-dependent PBE0, 6 runs (98 atoms): 552 to 816 s each on 16 vCPUs (AMD EPYC, Intel Xeon).", "melt and quench of the insulator on the channel with PET-MAD, 10 runs (278 atoms): 768 to 1,799 s each on 16 vCPUs (AMD EPYC, Intel Xeon).", "r²SCAN relaxation of the stack in our DFT code, 10 runs (374 atoms): 291 to 615 s each on 16 vCPUs (AMD EPYC, Intel Xeon)."]}